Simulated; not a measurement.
{"formula": "Zn2NBr", "space_group": "Pna2_1", "property": "relaxed structure and formation energy", "method": {"name": "r²SCAN", "program": "dft", "known_error": "On compounds other than oxides and halides in our tests, it missed measured formation enthalpies by 0.06 eV per atom and volumes by 1.6% on average. Its competing phases and elements may have used one too. Put on one zero, their energies agreed within 0.13 meV per atom in nine of ten, but about one magnetic run in fifty ended in another state."}, "notes": ["The hull is built from a list of measured and predicted phases of these elements, in the same method. Most of those were relaxed by a learned potential and then loosely by DFT, which in a few left the potential's cell as it was.", "A label such as Zn1 counts that element's sites, in the structure's order.", "The formation energy is relative to hcp Zn, N₂ molecules and solid Br₂.", "The gap in r²SCAN is typically 20 to 30% too narrow, by our tests."], "values": {"formation_energy_eV_per_atom": -0.515, "energy_above_hull_meV_per_atom": 0, "cohesive_energy_eV_per_atom": 2.78, "band_gap_eV": 2.54, "gap_is_direct": true, "least_direct_gap_eV": 2.54, "density_g_per_cm3": 5.17, "volume_Å3_per_atom": 18.04, "magnetic_order": "none", "dimensions_of_bonding": 3, "is_polar": true, "nearest_neighbours_Å": {"Zn–N": 1.87, "Zn–Br": 2.6}, "neighbours": {"Zn1": "2 N at 1.87 Å (172° apart), 6 Zn at 2.98 to 3.11 Å and 3 Br (1 at 3.04, 1 at 3.21 and 1 at 3.26 Å) [1 more Br at 3.44 Å]", "Zn2": "2 N at 1.92 Å (141° apart), 3 Br (1 at 2.60, 1 at 2.98 and 1 at 3.20 Å) and 4 Zn at 2.98 to 3.11 Å [distorted ZnN₂Br₃ trigonal bipyramid; 1 more Br at 3.79 Å]", "N": "4 Zn (2 at 1.87 and 2 at 1.92 Å)", "Br": "6 Zn (1 at 2.60 and 5 at 2.98 to 3.26 Å)"}, "lowest_mixture_of_other_formulas": [{"formula": "Zn3N2", "space_group": "Ia-3", "share_of_atoms": 0.625, "formation_energy_eV_per_atom": -0.029, "structure_is_from": "the Materials Project"}, {"formula": "ZnBr2", "space_group": "I4_1/acd", "share_of_atoms": 0.375, "formation_energy_eV_per_atom": -1.044, "structure_is_from": "the Materials Project"}], "energy_above_that_mixture_meV_per_atom": -105}, "measured": ["Measured: band gap 3.28 eV."], "structure": {"cell": {"a": 6.207, "b": 7.639, "c": 6.087}, "sites": [["Zn", "4a", 0.0076, 0.0118, 0], ["Zn", "4a", 0.1252, 0.6789, 0.2236], ["N", "4a", 0.0726, 0.1275, 0.7384], ["Br", "4a", 0.0845, 0.6156, 0.7423]], "relaxed_in": "r²SCAN", "before_relaxation": {"source": "a calculated one from the Materials Project", "space_group": "Pna2_1", "cell": {"a": 6.28, "b": 7.718, "c": 6.15}, "sites": [["Zn", "4a", 0.0188, 0.0318, 0], ["Zn", "4a", 0.1321, 0.6823, 0.1874], ["N", "4a", 0.0679, 0.1271, 0.7195], ["Br", "4a", 0.0809, 0.6197, 0.7196]]}}, "notes_on_the_results": {"notes": ["DFT reaches this structure both by itself and after a learned potential has taken the relaxation's first steps. No distortion of lower symmetry was looked for, except any that an order of spins or orbitals brings, so the crystal may be unstable against one.", "Through its 2 N and 3 Br, each Zn shares edges with 5 Zn, and corners with 11 Zn (Zn–N/Br–Zn 99 to 160°).", "Another structure of this formula, one built by analogy with a form of Zn₂NI, in space group Pnma, is level with the crystal, and has nearly the same volume.", "The relaxed crystal is itself among the listed phases, one from the Materials Project, and the Materials Project or the COD lists a sample in its space group.", "No moments survive from a start with parallel spins.", "The band gap is direct, at Γ."]}, "run_times": {"relaxation_and_ground_state": ["r²SCAN single point, 2 runs (16 atoms, 36 k-points, spin-polarised): 25 s each on 4 vCPUs (AMD EPYC).", "r²SCAN relaxation, 4 runs (16 atoms): from 15 s (24 k-points, 4 steps) to 47 s (36 k-points, 8 steps) on 4 vCPUs (AMD EPYC), summing to 1.9 min.", "r²SCAN relaxation (16 atoms, 150 k-points, 2 steps): 26 s on 16 vCPUs (Intel Xeon).", "r²SCAN single point with band energies (16 atoms, 36 k-points, bands at 72 k-points): 13 s on 16 vCPUs (AMD EPYC).", "r²SCAN single point with band energies (16 atoms, 36 k-points, bands at 4 k-points): 14 s on 4 vCPUs (AMD EPYC).", "Together these used 22 vCPU-minutes."]}}